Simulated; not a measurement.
{"formula": "Al(SO4)(OH)", "space_group": "C2/c", "property": "infrared spectrum", "method": {"name": "r²SCAN, from the harmonic vibrations at Γ and the Born charges", "program": "dft", "known_error": "In our tests of r²SCAN on 200 measured infrared and Raman lines of 41 crystals, half of the frequencies were within 1.6% and nine in ten within 7%, soft ones worst, but no intensity was compared with a measurement."}, "notes": ["By symmetry, the optical modes are 9Ag + 12Bg, seen in Raman spectra alone; and 11Au + 13Bu, seen in infrared spectra alone.", "Only a few kinds of bond are examined in naming a mode's motion, so it may also stretch others.", "The lines are at their harmonic, transverse frequencies. Stability away from Γ wasn't calculated. Intensities are areas, averaged over directions and for a mole of the formula as it's written. A relative one has the largest as 100, and is null where symmetry forbids the line. Brackets give the direction of the field that is absorbed. Only the main shares of the kinetic energy are given.", "Harmonic stretches of bonds to H lie several per cent above the real ones.", "The remaining notes are on the crystal's structure and ground state.", "The gap in r²SCAN is typically 20 to 30% too narrow, by our tests."], "caution": "Some of these results are doubtful; see the notes after them.", "values": {"infrared_active_lines": 24, "strongest_line_cm-1": 1076, "its_intensity_km_per_mol": 1141, "total_intensity_km_per_mol": 5877, "highest_polar_longitudinal_frequency_cm-1": 3755, "lines": [{"frequency_cm-1": 79, "symmetry": "Bg", "relative_intensity": null, "raman_active": true, "kinetic_energy": "O 84%", "motion": "turns SO₄ groups"}, {"frequency_cm-1": 126, "symmetry": "Bg", "relative_intensity": null, "raman_active": true, "kinetic_energy": "O 74%"}, {"frequency_cm-1": 150, "symmetry": "Bu (⊥ b)", "relative_intensity": 4, "raman_active": false, "kinetic_energy": "H 79%, O 17%", "motion": "turns OH groups"}, {"frequency_cm-1": 153, "symmetry": "Ag", "relative_intensity": null, "raman_active": true, "kinetic_energy": "O 96%", "motion": "turns SO₄ groups"}, {"frequency_cm-1": 163, "symmetry": "Au (∥ b)", "relative_intensity": 0, "raman_active": false, "kinetic_energy": "O 95%", "motion": "turns SO₄ groups"}, {"frequency_cm-1": 193, "symmetry": "Bu (⊥ b)", "relative_intensity": 0, "raman_active": false, "kinetic_energy": "O 75%, Al 18%", "motion": "turns SO₄ groups"}, {"frequency_cm-1": 224, "symmetry": "Bg", "relative_intensity": null, "raman_active": true, "kinetic_energy": "O 53%, H 33%"}, {"frequency_cm-1": 233, "symmetry": "Bg", "relative_intensity": null, "raman_active": true, "kinetic_energy": "O 85%", "motion": "turns SO₄ groups"}, {"frequency_cm-1": 252, "symmetry": "Bu (⊥ b)", "relative_intensity": 2, "raman_active": false, "kinetic_energy": "O 83%, Al 16%", "motion": "turns SO₄ groups"}, {"frequency_cm-1": 268, "symmetry": "Ag", "relative_intensity": null, "raman_active": true, "kinetic_energy": "O 72%, S 28%", "motion": "shifts SO₄ groups"}, {"frequency_cm-1": 302, "symmetry": "Bu (⊥ b)", "relative_intensity": 11, "raman_active": false, "kinetic_energy": "Al 49%, O 40%"}, {"frequency_cm-1": 321, "symmetry": "Au (∥ b)", "relative_intensity": 10, "raman_active": false, "kinetic_energy": "O 51%, Al 46%"}, {"frequency_cm-1": 322, "symmetry": "Bg", "relative_intensity": null, "raman_active": true, "kinetic_energy": "O 76%"}, {"frequency_cm-1": 325, "symmetry": "Au (∥ b)", "relative_intensity": 4, "raman_active": false, "kinetic_energy": "Al 61%, O 31%"}, {"frequency_cm-1": 356, "symmetry": "Bu (⊥ b)", "relative_intensity": 76, "raman_active": false, "kinetic_energy": "Al 61%, O 37%", "motion": "stretches Al–O"}, {"frequency_cm-1": 367, "symmetry": "Bu (⊥ b)", "relative_intensity": 18, "raman_active": false, "kinetic_energy": "Al 63%, O 35%", "motion": "stretches Al–O"}, {"frequency_cm-1": 398, "symmetry": "Bu (⊥ b)", "relative_intensity": 0, "raman_active": false, "kinetic_energy": "O 80%"}, {"frequency_cm-1": 404, "symmetry": "Ag", "relative_intensity": null, "raman_active": true, "kinetic_energy": "O 95%", "motion": "shifts OH groups"}, {"frequency_cm-1": 406, "symmetry": "Bg", "relative_intensity": null, "raman_active": true, "kinetic_energy": "O 65%, H 32%"}, {"frequency_cm-1": 423, "symmetry": "Au (∥ b)", "relative_intensity": 4, "raman_active": false, "kinetic_energy": "O 87%", "motion": "bends SO₄ groups"}, {"frequency_cm-1": 430, "symmetry": "Ag", "relative_intensity": null, "raman_active": true, "kinetic_energy": "O 99%", "motion": "bends SO₄ groups"}, {"frequency_cm-1": 490, "symmetry": "Au (∥ b)", "relative_intensity": 25, "raman_active": false, "kinetic_energy": "Al 72%, O 27%", "motion": "stretches Al–O"}, {"frequency_cm-1": 518, "symmetry": "Ag", "relative_intensity": null, "raman_active": true, "kinetic_energy": "O 99%", "motion": "bends SO₄ groups"}, {"frequency_cm-1": 540, "symmetry": "Au (∥ b)", "relative_intensity": 2, "raman_active": false, "kinetic_energy": "O 98%", "motion": "bends SO₄ groups"}, {"frequency_cm-1": 590, "symmetry": "Bu (⊥ b)", "relative_intensity": 0, "raman_active": false, "kinetic_energy": "O 66%, S 28%", "motion": "bends SO₄ groups"}, {"frequency_cm-1": 594, "symmetry": "Bg", "relative_intensity": null, "raman_active": true, "kinetic_energy": "O 92%", "motion": "shifts OH groups"}, {"frequency_cm-1": 597, "symmetry": "Bg", "relative_intensity": null, "raman_active": true, "kinetic_energy": "O 74%, S 25%", "motion": "bends SO₄ groups"}, {"frequency_cm-1": 616, "symmetry": "Au (∥ b)", "relative_intensity": 13, "raman_active": false, "kinetic_energy": "Al 74%, O 25%", "motion": "stretches Al–O"}, {"frequency_cm-1": 660, "symmetry": "Ag", "relative_intensity": null, "raman_active": true, "kinetic_energy": "O 76%, S 24%", "motion": "bends SO₄ groups"}, {"frequency_cm-1": 665, "symmetry": "Bu (⊥ b)", "relative_intensity": 1, "raman_active": false, "kinetic_energy": "O 61%, S 25%", "motion": "bends SO₄ groups"}, {"frequency_cm-1": 667, "symmetry": "Bg", "relative_intensity": null, "raman_active": true, "kinetic_energy": "O 72%, S 27%", "motion": "bends SO₄ groups"}, {"frequency_cm-1": 676, "symmetry": "Au (∥ b)", "relative_intensity": 2, "raman_active": false, "kinetic_energy": "O 68%, S 24%", "motion": "bends SO₄ groups"}, {"frequency_cm-1": 692, "symmetry": "Bu (⊥ b)", "relative_intensity": 28, "raman_active": false, "kinetic_energy": "O 67%, Al 28%", "motion": "shifts OH groups"}, {"frequency_cm-1": 1076, "symmetry": "Bu (⊥ b)", "relative_intensity": 100, "raman_active": false, "kinetic_energy": "H 44%, O 36%, S 20%"}, {"frequency_cm-1": 1085, "symmetry": "Ag", "relative_intensity": null, "raman_active": true, "kinetic_energy": "O 95%", "motion": "stretches S–O symmetrically"}, {"frequency_cm-1": 1087, "symmetry": "Au (∥ b)", "relative_intensity": 7, "raman_active": false, "kinetic_energy": "O 98%", "motion": "stretches S–O symmetrically"}, {"frequency_cm-1": 1096, "symmetry": "Bg", "relative_intensity": null, "raman_active": true, "kinetic_energy": "H 39%, O 37%, S 24%", "motion": "stretches S–O antisymmetrically"}, {"frequency_cm-1": 1139, "symmetry": "Bg", "relative_intensity": null, "raman_active": true, "kinetic_energy": "H 42%, O 35%, S 23%", "motion": "stretches S–O antisymmetrically"}, {"frequency_cm-1": 1142, "symmetry": "Ag", "relative_intensity": null, "raman_active": true, "kinetic_energy": "O 62%, S 38%", "motion": "stretches S–O antisymmetrically"}, {"frequency_cm-1": 1179, "symmetry": "Bu (⊥ b)", "relative_intensity": 83, "raman_active": false, "kinetic_energy": "O 56%, S 42%", "motion": "stretches S–O antisymmetrically"}, {"frequency_cm-1": 1185, "symmetry": "Au (∥ b)", "relative_intensity": 79, "raman_active": false, "kinetic_energy": "O 58%, S 42%", "motion": "stretches S–O antisymmetrically"}, {"frequency_cm-1": 1204, "symmetry": "Bu (⊥ b)", "relative_intensity": 2, "raman_active": false, "kinetic_energy": "H 48%, O 32%, S 19%"}, {"frequency_cm-1": 1236, "symmetry": "Bg", "relative_intensity": null, "raman_active": true, "kinetic_energy": "O 54%, S 34%", "motion": "stretches S–O antisymmetrically"}, {"frequency_cm-1": 3736, "symmetry": "Ag", "relative_intensity": null, "raman_active": true, "kinetic_energy": "H 94%", "motion": "stretches O–H"}, {"frequency_cm-1": 3739, "symmetry": "Au (∥ b)", "relative_intensity": 41, "raman_active": false, "kinetic_energy": "H 94%", "motion": "stretches O–H"}]}, "structure": {"cell": {"a": 7.116, "b": 7.056, "c": 7.016, "beta": 119.27}, "sites": [["Al", "4a", 0, 0, 0], ["H", "4e", 0, 0.2222, 0.25], ["S", "4e", 0, 0.6234, 0.25], ["O", "4e", 0, 0.0853, 0.25], ["O", "8f", 0.0021, 0.2562, 0.5791], ["O", "8f", 0.1881, 0.502, 0.8457]], "relaxed_in": "r²SCAN", "starting_structure": "a calculated one from the Materials Project"}, "ground_state": {"method": "r²SCAN", "program": "dft", "energy_above_hull_meV_per_atom": 0, "magnetic_order": "none"}, "notes_on_the_results": {"notes": ["The second strongest line, at 1179 cm⁻¹, is 83% as strong as the strongest, so a small error could make them change places.", "The Born charges, as means over directions and each element's atoms, are 3.33 for Al, 0.53 for H, 3.72 for S and −1.52 for O. A line's dipole needn't follow from the mean Born charges, since their principal values run from −2.63 to −0.89 for O."]}, "run_times": {"this_property": ["r²SCAN DFPT Γ-point phonons, permittivity and Born charges with their ground state (16 atoms, 64 k-points, further k-points of its own for the field's response): 21 s on 16 vCPUs (AMD EPYC)."]}}